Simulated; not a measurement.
{"formula": "Cu2MnTiS4", "space_group": "I-42m", "property": "infrared spectrum", "method": {"name": "r²SCAN, from the harmonic vibrations at Γ and the Born charges, with those charges from Berry phases, and with the electronic permittivity in HSE06", "program": "dft", "known_error": "In our tests of r²SCAN on 200 measured infrared and Raman lines of 41 crystals, half of the frequencies were within 1.6% and nine in ten within 7%, soft ones worst, but no intensity was compared with a measurement; none of those tests was on a magnet."}, "notes": ["In our tests HSE06's electronic permittivity was 5% below the measured one in MnO, and 7 to 25% below PBEsol+U's in four oxides.", "By symmetry, the optical modes are 2A1 + 2B1, seen in Raman spectra alone; 4B2 + 6E, seen in both Raman and infrared spectra; and A2, seen in neither.", "Only a few kinds of bond are examined in naming a mode's motion, so it may also stretch others.", "The magnetic order has less symmetry than the atoms, and the modes are averaged over its domains, so any splitting that it causes is left out.", "The lines are at their harmonic, transverse frequencies. Stability away from Γ wasn't calculated. Intensities are areas, averaged over directions and for a mole of the formula as it's written. A relative one has the largest as 100, and is null where symmetry forbids the line. Brackets give the direction of the field that is absorbed. Only the main shares of the kinetic energy are given.", "The remaining notes are on the crystal's structure and ground state.", "r²SCAN can choose the wrong magnetic order, or give one to a crystal that really has none."], "caution": "The crystal's structure or ground state is in some doubt; see the notes after the results.", "structure": {"cell": {"a": 5.406, "c": 10.54}, "sites": [["Cu", "4d", 0, 0.5, 0.25], ["Mn", "2a", 0, 0, 0], ["Ti", "2b", 0, 0, 0.5], ["S", "8i", 0.2414, 0.2414, 0.3708]], "relaxed_in": "r²SCAN", "starting_structure": "a calculated one from the Alexandria database"}, "values": {"infrared_active_lines": 10, "strongest_line_cm-1": 400, "its_intensity_km_per_mol": 1454, "total_intensity_km_per_mol": 3041, "highest_polar_longitudinal_frequency_cm-1": 447, "lines": [{"frequency_cm-1": 63, "symmetry": "B1", "relative_intensity": null, "raman_active": true, "kinetic_energy": "Cu 87%"}, {"frequency_cm-1": 75, "symmetry": "E (⊥ c)", "relative_intensity": 0, "raman_active": true, "kinetic_energy": "Cu 39%, Mn 33%, S 24%"}, {"frequency_cm-1": 97, "symmetry": "E (⊥ c)", "relative_intensity": 0, "raman_active": true, "kinetic_energy": "Cu 61%, S 21%, Ti 17%"}, {"frequency_cm-1": 108, "symmetry": "B2 (∥ c)", "relative_intensity": 0, "raman_active": true, "kinetic_energy": "Mn 48%, S 27%, Ti 24%"}, {"frequency_cm-1": 156, "symmetry": "B2 (∥ c)", "relative_intensity": 0, "raman_active": true, "kinetic_energy": "Cu 63%, S 17%", "motion": "stretches Cu–S"}, {"frequency_cm-1": 180, "symmetry": "E (⊥ c)", "relative_intensity": 3, "raman_active": true, "kinetic_energy": "Cu 40%, Mn 24%, S 19%"}, {"frequency_cm-1": 252, "symmetry": "E (⊥ c)", "relative_intensity": 11, "raman_active": true, "kinetic_energy": "S 75%, Cu 23%", "motion": "stretches Cu–S"}, {"frequency_cm-1": 277, "symmetry": "A2", "relative_intensity": null, "raman_active": false, "kinetic_energy": "S 100%", "motion": "stretches Cu–S"}, {"frequency_cm-1": 278, "symmetry": "A1", "relative_intensity": null, "raman_active": true, "kinetic_energy": "S 100%"}, {"frequency_cm-1": 284, "symmetry": "B1", "relative_intensity": null, "raman_active": true, "kinetic_energy": "S 87%", "motion": "stretches Cu–S"}, {"frequency_cm-1": 286, "symmetry": "B2 (∥ c)", "relative_intensity": 8, "raman_active": true, "kinetic_energy": "S 68%, Mn 29%"}, {"frequency_cm-1": 290, "symmetry": "E (⊥ c)", "relative_intensity": 25, "raman_active": true, "kinetic_energy": "S 72%, Mn 26%"}, {"frequency_cm-1": 360, "symmetry": "A1", "relative_intensity": null, "raman_active": true, "kinetic_energy": "S 100%", "motion": "stretches Ti–S"}, {"frequency_cm-1": 400, "symmetry": "E (⊥ c)", "relative_intensity": 100, "raman_active": true, "kinetic_energy": "S 54%, Ti 46%", "motion": "stretches Ti–S"}, {"frequency_cm-1": 405, "symmetry": "B2 (∥ c)", "relative_intensity": 60, "raman_active": true, "kinetic_energy": "S 53%, Ti 47%", "motion": "stretches Ti–S"}]}, "ground_state": {"method": "r²SCAN", "program": "dft", "energy_above_hull_meV_per_atom": 36, "magnetic_order": "antiferromagnetic"}, "notes_on_the_results": {"notes": ["The Born charges, as means over directions and each element's atoms, are 0.63 for Cu, 2.18 for Mn, 3.98 for Ti and −1.86 for S. A line's dipole needn't follow from the mean Born charges, since their principal values run from 1.56 to 2.50 for Mn and from −3.46 to −0.74 for S.", "The remaining notes are on the crystal's structure and ground state.", "Without a U, the gap in r²SCAN of a compound with moments on an open d shell can be several times too narrow."]}, "run_times": {"this_property": ["r²SCAN finite-difference Γ-point phonons with their ground state (16 atoms, 72 k-points, spin-polarised): 12 min on 16 vCPUs (Intel Xeon).", "r²SCAN single point with Berry-phase polarisation, 18 runs (16 atoms, 180 k-points, spin-polarised): 28 s to 2.2 min each on 16 vCPUs (Intel Xeon), summing to 21 min.", "HSE06 single point (16 atoms, 36 k-points, spin-polarised): 79 s on 16 vCPUs (Intel Xeon).", "HSE06 DFPT permittivity and Born charges with their ground state (16 atoms, 36 k-points, further k-points of its own for the field's response, spin-polarised): 11 min on 32 vCPUs (Intel Xeon).", "Together these used 15 vCPU-hours."]}}